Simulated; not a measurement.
{"formula": "KCuFe(PO4)2", "space_group": "P2_1/c", "property": "orbital make-up of the electronic states", "method": {"name": "r²SCAN+U (U = 3 eV on Cu and 2.5 eV on Fe), with Löwdin's projections of the states", "program": "our DFT code", "known_error": "In our tests on eleven compounds of Cr to Ni, VASP's U, which acts on other orbitals than our DFT code's, gave the d states 1 to 9 points more of the valence edge, in one made the lowest empty state another band's, and moved the d states' centre up by up to 0.4 eV and the anion's p down by up to 0.6 in the five where those were compared, while another choice of orbitals often changes a share by 10 to 60% of itself."}, "notes": ["Our DFT code projects the states on free atoms' orbitals, made orthogonal by Löwdin's method, and our own script averages over energy, so counts and shares are approximate.", "A shell's centre is the mean energy of the middle 80% of its filled states, over all its element's atoms, and its marks are the means around their 10% and 90% points. Its count includes its share of the bonds, so a formally empty shell has one too.", "What a shell has below the lowest energy that is counted, as in the 2s bands of N, O and F, is left out, so its count can be short.", "Energies are from the valence-band top, and states are counted down to −12 eV, or −17 for K 3p. A shell may have gaps between its marks, so its centre is a mean and needn't be a level. Weight in a distant band can pull a mark far out, and the centre too.", "The U lowers the filled states of the shell that it acts on and raises the empty ones, so these figures depend on its size.", "The shares of the highest filled and the lowest empty state are means over any states that are degenerate with them. Those within 0.3 eV can differ, since a flatter band nearby can outweigh that state.", "The rest of the states lies in shells that aren't named, such as most elements' outer s, or in no orbital, as between the atoms. Most metals' empty p shells aren't projected on, so their neighbours' counts and shares take in part of that weight.", "The remaining notes are on the crystal's structure and ground state.", "In our tests on ten oxides and oxychlorides of divalent Cu, the gap in r²SCAN with a U missed measured ones by 0.4 eV on average, and was from 1.0 too narrow to 0.4 too wide.", "r²SCAN+U can choose the wrong magnetic order, or give one to a crystal that really has none.", "Where Cu is beyond divalent, the gap and the moments can be false: r²SCAN with a U gave both to LaCuO₃, whose films are paramagnetic metals (Wang et al., arXiv:2504.07369, 2025)."], "caution": "The crystal's structure or ground state is in some doubt; see the notes after the results.", "values": {"filled_shells": {"K 3p": {"electrons_per_atom": 6.0, "centre_eV": -11.34, "lower_mark_eV": -11.6, "upper_mark_eV": -11.3}, "Cu 3d": {"electrons_per_atom": 9.2, "centre_eV": -3.09, "lower_mark_eV": -5.4, "upper_mark_eV": -1.0}, "Fe 3d": {"electrons_per_atom": 5.6, "centre_eV": -5.79, "lower_mark_eV": -7.7, "upper_mark_eV": -1.9}, "P 3p": {"electrons_per_atom": 1.0, "centre_eV": -5.11, "lower_mark_eV": -6.7, "upper_mark_eV": -2.4}, "O 2p": {"electrons_per_atom": 5.1, "centre_eV": -2.96, "lower_mark_eV": -6.7, "upper_mark_eV": -0.5}}, "shares_within_0.3_eV_of_the_valence_band_top_percent": {"O 2p": 83, "Cu 3d": 11, "Fe 3d": 3, "the rest": 2}, "shares_within_0.3_eV_of_the_conduction_band_bottom_percent": {"Cu 3d": 62, "O 2p": 24, "Fe 3d": 8, "P 3p": 1, "the rest": 4}, "shares_of_the_highest_filled_state_percent": {"O 2p": 80, "Cu 3d": 17, "Fe 3d": 1, "the rest": 2}, "shares_of_the_lowest_empty_state_percent": {"Cu 3d": 60, "O 2p": 21, "Fe 3d": 13, "P 3p": 1, "the rest": 4}}, "structure": {"cell": {"a": 7.986, "b": 9.949, "c": 9.1, "beta": 116.27}, "sites": [["K", "4e", 0.1567, 0.1364, 0.0744], ["Cu", "4e", 0.4226, 0.1205, 0.5524], ["Fe", "4e", 0.2289, 0.6255, 0.2432], ["P", "4e", 0.1198, 0.5869, 0.8503], ["P", "4e", 0.4864, 0.1589, 0.8578], ["O", "4e", 0.0309, 0.5141, 0.2544], ["O", "4e", 0.0995, 0.7072, 0.7391], ["O", "4e", 0.1017, 0.6304, 0.0034], ["O", "4e", 0.3138, 0.5218, 0.8969], ["O", "4e", 0.3424, 0.235, 0.8932], ["O", "4e", 0.3447, 0.6145, 0.4892], ["O", "4e", 0.3908, 0.0368, 0.742], ["O", "4e", 0.459, 0.7464, 0.7585]], "relaxed_in": "r²SCAN+U (U = 3 eV on Cu and 2.5 eV on Fe)", "starting_structure": "a measured one from the Crystallography Open Database"}, "ground_state": {"method": "r²SCAN+U", "program": "our DFT code", "energy_above_hull_meV_per_atom": 0, "magnetic_order": "antiferromagnetic"}, "notes_on_the_results": {"notes": ["The highest energy at which K 3p holds most of the states is −11.22 eV, and the next band begins 2.25 eV above that.", "The remaining notes are on the crystal's structure and ground state.", "The electrons with a U may settle in several states, and this is the lowest that a search found in this cell."]}, "run_times": {"this_property": ["Our DFT code, r²SCAN+U single point with density of states (104 atoms, 3×3×3 k-mesh, 144-point k-mesh for the density of states, spin-polarised): 15 min on 16 vCPUs (AMD EPYC)."]}}